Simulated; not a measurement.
{"formula": "Pb2Bi2O7", "space_group": "Cm", "property": "band gap", "method": {"name": "HSE06, without phonons or spin–orbit coupling, but for the values that name the coupling", "program": "dft", "known_error": "In our tests on 150 semiconductors to which it gave 1 to 4 eV, HSE06 missed the measured gap by 0.3 eV on average, and was up to about 1 eV too narrow in ionic ones."}, "notes": ["The change that spin–orbit coupling makes to the gap is from HSE06 made self-consistent with it.", "Coordinates of k are in the reciprocal axes of the conventional cell."], "caution": "The crystal's structure or ground state is in some doubt; see the notes after the results.", "values": {"band_gap_eV": 1.76, "gap_type": "direct", "valence_top_at": "zone-boundary point k = (0, 0, 0.5)", "conduction_bottom_at": "zone-boundary point k = (0, 0, 0.5)", "least_direct_gap_eV": 1.76, "band_gap_with_spin_orbit_eV": 1.72, "least_direct_gap_with_spin_orbit_eV": 1.72}, "structure": {"cell": {"a": 8.325, "b": 7.065, "c": 5.481, "beta": 92.41}, "sites": [["Pb", "2a", 0, 0, 0], ["Pb", "2a", 0.4949, 0, 0.9699], ["Bi", "4b", 0.231, 0.2477, 0.5052], ["O", "2a", 0.2001, 0, 0.2718], ["O", "2a", 0.2747, 0, 0.7472], ["O", "2a", 0.7455, 0, 0.8985], ["O", "4b", 0.4808, 0.2287, 0.2224], ["O", "4b", 0.5086, 0.2741, 0.724]], "relaxed_in": "r²SCAN", "starting_structure": "a calculated one from the Alexandria database"}, "ground_state": {"method": "r²SCAN", "program": "dft", "energy_above_hull_meV_per_atom": 65, "band_gap_eV": 1.15, "band_gap_with_spin_orbit_eV": 1.11, "magnetic_order": "none"}, "notes_on_the_results": {"notes": ["The coupling changes the ground state's gap by at most a third, and on average narrows its direct gaps by under a third of the least one, so the bands are taken not to be inverted by it.", "The remaining notes are on the crystal's structure and ground state.", "The crystal lies 65 meV per atom above another structure of this formula, one built by analogy with a form of Bi₂Hf₂O₇, in space group Fdd2."]}, "run_times": {"this_property": ["HSE06 single point with band energies, 2 runs (11 atoms): 40 s (75 k-points, bands at 4 k-points) and 43 s (108 k-points, bands at 2 k-points) on 16 vCPUs (Intel Xeon).", "HSE06+SOC single point with band energies (11 atoms, 75 k-points, bands at 2 k-points): 4.6 min on 16 vCPUs (Intel Xeon).", "Together these used 95 vCPU-minutes."]}}